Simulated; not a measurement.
{"formula": "Cu6FeSnS8", "space_group": "F-43m", "property": "Mössbauer parameters", "of": {"nucleus": "119Sn"}, "method": {"name": "r²SCAN", "program": "dft", "known_error": "In our tests its isomer shifts missed 27 measured ones by 0.12 mm/s on average, and its splittings were typically a quarter off, and too large for tin(II)."}, "notes": ["The parameters are for atoms at rest. Velocities are for the γ ray of 23.87 keV.", "The hyperfine field rests on the calculated magnetic order, leaves out its orbital and dipolar parts, and isn't given as a value. At Sb in Pd₂MnSb it was 15% too large (Phys. Rev. C 13, OSTI 7362589).", "The isomer shift is against CaSnO₃ or SnO₂, from the density at the nucleus by a straight line that is fitted to the measured shifts of 27 sites. How well it ranks similar crystals hasn't been tested.", "The values leave out spin–orbit coupling.", "The remaining notes are on the crystal's structure and ground state.", "Without a U, r²SCAN can turn an insulating sulfide or selenide with moments into a metal, as r²SCAN did GaV₄S₈ in our tests, though most such metals had no gap in HSE06 either.", "r²SCAN can give a metal moments that are too large, or that the real one lacks, and can choose the wrong order."], "structure": {"cell": {"a": 10.567}, "sites": [["Cu", "24f", 0.2439, 0, 0], ["Fe", "4c", 0.25, 0.25, 0.25], ["Sn", "4d", 0.75, 0.75, 0.75], ["S", "16e", 0.1263, 0.1263, 0.1263], ["S", "16e", 0.6182, 0.6182, 0.6182]], "relaxed_in": "r²SCAN", "starting_structure": "a calculated one, made by putting other elements into a structure from the Materials Project or the Crystallography Open Database and relaxing it with the learned potential PET-OMat"}, "values": {"sites": {"Sn": {"isomer_shift_mm_per_s": 1.56, "quadrupole_splitting_mm_per_s": 0, "contact_hyperfine_field_T": null}}}, "ground_state": {"method": "r²SCAN", "program": "dft", "energy_above_hull_meV_per_atom": 12, "magnetic_order": "ferromagnetic"}, "notes_on_the_results": {"notes": ["At Sn the calculation gives a contact hyperfine field of +7.2 T, counted as positive along the crystal's net spin moment.", "By Löwdin's projections, Sn's valence shell holds 1.21 s and 1.98 p electrons. These counts move charge from anions to cations, so they compare only between sites with like neighbours, and to about 0.03 electron. In a few test crystals an s electron was worth about +3.6 mm/s of shift, and a p electron −0.4."]}, "run_times": {"this_property": ["r²SCAN single point with electric field gradients, 2 runs (16 atoms, spin-polarised): 36 s (7×7×7 k-mesh) and 50 s (9×9×9 k-mesh) on 16 vCPUs (AMD EPYC).", "r²SCAN single point (16 atoms, 1,024 k-points, spin-polarised): 83 s on 16 vCPUs (AMD EPYC).", "Together these used 45 vCPU-minutes."]}}